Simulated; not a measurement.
{"material": "amorphous Zr₇₆Cu₂₄", "nominal_atomic_percent": {"Cu": 24.0, "Zr": 76.0}, "how_its_cells_were_made": "The learned potential PET-MAD-S 1.6 cooled 6 melts of about 100 atoms (starting temperature 1800 to 2100 K) at 14 to 42 K/ps, with its pressure corrected to DFT's, to 45% of their starting temperature, and then to 300 K in a few ps. VASP, in r²SCAN at one k-point, without spin, then relaxed each glass's atoms and volume at 0 K. So fast a quench leaves more disorder than a real glass has, and the composition may really crystallise or unmix.", "cell": "Number 3 of 6. One cell's values scatter about the glass's.", "atoms_in_the_cell": {"Cu": 24, "Zr": 76}, "structure": {"method": "A learned potential's quench, relaxed in r²SCAN by VASP.", "cubic_cell_side_angstrom": 12.694, "positions_angstrom": {"Cu": [[6.68, 11.75, 1.01], [1.43, 4.84, 9.19], [7.56, 1.32, 6.05], [9.7, 12.66, 6.34], [5.28, 3.89, 10.02], [7.01, 4.29, 11.9], [7.53, 6.5, 6.99], [0.7, 2.69, 8.03], [1.01, 10.25, 5.44], [10.54, 3.88, 3.27], [8.56, 8.79, 7.96], [4.03, 0.88, 3.78], [0.52, 3.59, 0.55], [6.86, 10.42, 8.93], [8.48, 0.48, 1.69], [11.52, 5.26, 5.33], [8.86, 4.85, 8.22], [9.7, 6.68, 9.83], [9.44, 11.19, 4.25], [2.54, 6.52, 10.68], [4.93, 3.12, 12.57], [3.04, 9.05, 8.32], [7.57, 3.1, 9.66], [1.59, 2.12, 4.37]], "Zr": [[7.38, 11.19, 6.4], [0.1, 7.63, 5.09], [1.88, 0.52, 6.51], [12.38, 3.03, 10.67], [5.9, 1.49, 1.95], [8.57, 8.39, 5.12], [0.89, 10.65, 8.12], [1.01, 10.72, 0.75], [3.69, 0.36, 0.4], [9.61, 4.23, 10.94], [4.27, 11.52, 8.36], [4.55, 1.24, 10.32], [5.01, 6.02, 11.9], [0.82, 7.38, 8.17], [2.86, 2.84, 2.02], [10.02, 1.19, 10.35], [10.73, 8.89, 0.05], [5.79, 8.56, 7.31], [3.32, 2.85, 8.17], [3.77, 10.91, 5.4], [11.61, 9.66, 3.2], [11.57, 4.62, 8.19], [1.14, 8.85, 10.76], [2.22, 9.23, 3.26], [10.45, 6.87, 3.12], [9.32, 1.49, 4.06], [7.28, 1.59, 11.91], [2.27, 5.61, 0.57], [10.81, 9.97, 6.44], [8.46, 9.76, 2.15], [6.5, 3.16, 4.27], [3.22, 8.72, 0.19], [8.28, 3.71, 1.75], [4.72, 7.53, 2.24], [2.94, 11.01, 11.0], [11.23, 8.88, 9.51], [5.9, 11.44, 11.18], [11.85, 0.49, 8.03], [0.26, 7.5, 1.48], [4.05, 5.98, 8.36], [4.74, 8.53, 10.15], [12.32, 6.19, 11.03], [12.19, 1.76, 2.69], [11.89, 2.59, 5.61], [5.36, 4.74, 2.0], [8.21, 8.86, 10.65], [10.89, 11.92, 1.53], [9.49, 11.32, 8.92], [10.32, 6.97, 7.11], [0.82, 1.03, 0.03], [12.02, 12.23, 4.94], [4.98, 0.95, 6.28], [12.03, 11.56, 11.02], [1.78, 12.38, 3.06], [3.72, 3.52, 5.3], [6.97, 6.14, 9.58], [8.44, 6.54, 12.63], [2.75, 5.99, 3.6], [6.33, 3.74, 7.29], [9.4, 2.37, 7.57], [6.77, 12.12, 3.84], [10.35, 1.99, 0.36], [0.45, 4.67, 3.23], [7.6, 6.58, 2.88], [11.07, 5.07, 0.81], [1.65, 0.6, 9.74], [8.93, 4.64, 5.28], [1.5, 5.06, 6.38], [7.05, 0.58, 8.82], [2.65, 3.47, 11.21], [8.9, 11.44, 12.01], [5.9, 9.13, 4.28], [4.43, 10.9, 2.21], [5.58, 6.1, 5.18], [6.29, 8.9, 0.18], [3.12, 7.88, 5.95]]}}, "density": {"method": "The volume that VASP's r²SCAN gave after the learned potential's quench.", "known_error": "Against 31 measured amorphous metals it was 3% high on average, and its root-mean-square error in a change was 9%.", "g_per_cm3": 6.87}, "resistivity": {"method": "Calculated by the Kubo–Greenwood formula, in r²SCAN without spin, by our plane-wave PAW DFT code, at 500 eV on a shifted 3×3×3 mesh. The formula's delta function is broadened to a half-width of 0.1 eV at 1/e of its height. The conductivity is averaged over the axes. The structure is VASP's relaxed one, with no thermal motion, so the temperature enters only by the Fermi function. Spin–orbit coupling, localisation beyond the cell, and a real sample's impurities, voids and surfaces are left out.", "known_error": "It narrowly missed our bar on 93 measured amorphous metals with under 40% of Mn, Fe and Co. It was about 10% low on average, and the root-mean-square error of the logarithm was 26% (32% among films), against 53% for one constant. By a split made afterwards, the 71 that are based on transition metals give 21% against 28%, with 83% of clearly different pairs in the right order, where our bar is 85%. All ten that measure over 300 µΩ cm came out at 0.4 to 0.7 of that. Only one of the 93 held nitrogen, and none was a boride or phosphide of an early transition metal.", "at_300_k_microohm_cm": 159.0, "at_other_broadenings_microohm_cm": {"0.05 eV": 156.0, "0.2 eV": 154.0, "0.4 eV": 147.0}, "notes_on_the_results": {"cautions": ["Among the checked alloys that were calculated at 100 to 200 µΩ cm, one constant did as well as this method (22%), so a small difference from another such alloy may not be real."]}}, "density_of_states": {"method": "Our sums over the same levels, in r²SCAN without spin, by our plane-wave PAW DFT code, each broadened by exp(−x²/s²) with s = 0.15 eV, and counting both spins.", "known_error": "It wasn't checked against measurements. A measured Sommerfeld coefficient is larger than the bare one, by the electrons' coupling to vibrations and spins.", "at_the_fermi_level_per_ev_and_atom": 1.0}, "run_times": ["r²SCAN ground state and Kubo–Greenwood sums in our DFT code (100 atoms): 395 s on 16 vCPUs (AMD EPYC)."]}